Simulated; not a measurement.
{"formula": "Cs3Sc2NpS6", "space_group": "C2/m", "property": "effective masses", "method": {"name": "r²SCAN+rVV10 without spin–orbit coupling or phonons, as the bare bands' conductivity masses, averaged over each edge's carriers at 300 K", "program": "The DFT code and BoltzTraP2 26.3.1"}, "notes": ["A carrier's mass is the harmonic mean over directions.", "The distance to the next band is the least at one k-point, among the states within 0.1 eV of the edge.", "The masses are averaged over magnetic domains.", "The moments are held in their order, which a real crystal may have lost at 300 K. Another order, even of nearly the same energy, can halve or double a heavy mass.", "Values are capped at 50 mₑ. A heavier mass is only rough, and the interpolation's noise can make it far too light.", "In reality an actinide's 5f bands are much changed by spin–orbit coupling and by correlation, which are left out, so the figures for any edge that is made of them are only a rough guide.", "The remaining notes are on the crystal's structure and ground state.", "A partly filled 5f shell has several states in r²SCAN, and a calculation can end in one that is up to 0.1 eV per atom above the lowest, with another gap and another ranking of the magnetic orders.", "The ground state's moments on neptunium are the spins alone, without the orbital moments that spin–orbit coupling brings. The real moments on neptunium, and their order, may be quite different, or they may vanish.", "r²SCAN puts the filled 5f levels of neptunium too high and the empty ones too low, so the real gap may be much wider than r²SCAN's.", "r²SCAN+rVV10 can choose the wrong magnetic order, or give one to a crystal that really has none."], "caution": "Some of these results are doubtful; see the notes after them.", "structure": {"cell": {"a": 6.869, "b": 11.893, "c": 8.286, "beta": 106.05}, "sites": [["Cs", "2a", 0, 0, 0], ["Cs", "4g", 0, 0.3356, 0], ["Sc", "4h", 0, 0.1668, 0.5], ["Np", "2d", 0, 0.5, 0.5], ["S", "4i", 0.2071, 0, 0.6767], ["S", "8j", 0.2352, 0.324, 0.6779]], "relaxed_in": "r²SCAN+rVV10", "starting_structure": "a calculated one from the Alexandria database"}, "values": {"electron_mass_mₑ": 0.57, "electron_masses_by_direction_mₑ": {"along b": 0.51, "normal to the bc plane": 0.54, "along c": 0.71}, "electron_density_of_states_mass_mₑ": 0.85, "effective_density_of_conduction_states_at_300_K_per_cm3": 2e+19, "distance_to_the_next_conduction_band_of_its_spin_eV": 0.04, "hole_mass_mₑ": 4.6, "hole_masses_by_direction_mₑ": {"along a": 2.5, "along b": 4.0, "normal to the ab plane": "over 50"}, "hole_density_of_states_mass_mₑ": 4.6, "effective_density_of_valence_states_at_300_K_per_cm3": 2.5e+20, "distance_to_the_next_valence_band_of_its_spin_eV": 0.0}, "ground_state": {"method": "r²SCAN+rVV10", "program": "dft", "energy_above_hull_meV_per_atom": 14, "magnetic_order": "antiferromagnetic"}, "notes_on_the_results": {"notes": ["Holes: 2.50 mₑ along a, 4.05 along b and 94 normal to the ab plane, with a harmonic mean of 4.56. Their density-of-states mass, with all bands and valleys, is 4.61 mₑ. At the edge's own wavevector, the next band of its spin lies 0.08 eV lower. Among the states within 0.1 eV of the edge, that vertical distance falls to zero.", "The gap of these bands, 0.70 eV, is well under HSE06's, 1.58, so their edges may be other states than the real ones, or have other shapes.", "The magnetic cell is twice as large as the crystal's primitive cell. That folds the bands, so the next band can be the same one, brought from another wavevector."], "on_the_method": {"known_error": "We have no test on magnets or on bands as narrow as its holes', whose masses depend strongly on the functional, and whose real carriers often hop as small polarons."}}, "run_times": {"this_property": ["r²SCAN+rVV10 single point with band energies, 6 runs (24 atoms, 64 k-points, spin-polarised): from 25 min (bands at 268 k-points) to 48 min (bands at 289 k-points) on 16 vCPUs (Intel Xeon), summing to 3.3 h.", "BoltzTraP2, band interpolation and Boltzmann transport (24 atoms, 14 bands, 579 irreducible k-points): 27 s on 4 vCPUs (Intel Xeon).", "Together these used 53 vCPU-hours."]}}